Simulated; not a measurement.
{"formula": "TlCeF5", "space_group": "Immm", "property": "Bader charges", "method": {"name": "r²SCAN, with Bader's analysis of the density", "program": "our DFT code", "known_error": "In our tests on over 100 crystals, our DFT code's and VASP's mean charges of an element differed by 0.01 e in the median, and by about 0.3 e at most, in perchlorates, where our DFT code's match a calculation with all the electrons."}, "notes": ["Sites are numbered by element in the order of the structure's list, and are given only where an element's atoms differ by 0.05 e or more.", "A Bader charge is not an oxidation state: in a salt it's usually smaller, and in an alloy it also counts how the atoms share the space.", "Our own script averages the atoms' charges, and gives any maximum of the density on a bond between two like atoms of a non-metal or metalloid to those atoms.", "The values leave out spin–orbit coupling.", "The remaining notes are on the crystal's structure and ground state.", "Without spin–orbit coupling, the gap in r²SCAN of a halide of Tl or Pb is typically about 10% too narrow."], "caution": "The crystal's structure or ground state is in some doubt; see the notes after the results.", "structure": {"cell": {"a": 4.556, "b": 7.709, "c": 9.6}, "sites": [["Tl", "2a", 0, 0, 0], ["Ce", "2c", 0.5, 0.5, 0], ["F", "2d", 0.5, 0, 0.5], ["F", "4h", 0, 0.2777, 0.5], ["F", "4i", 0, 0, 0.2808]], "relaxed_in": "r²SCAN", "starting_structure": "a calculated one from the Alexandria database"}, "values": {"mean_charges_e": {"Tl": 0.93, "Ce": 2.64, "F": -0.71}, "charges_of_unlike_sites_e": {"F1": -0.75, "F2": -0.72, "F3": -0.69}, "mean_basin_volumes_Å3": {"Tl": 32.2, "Ce": 16.1, "F": 18.2}}, "ground_state": {"method": "r²SCAN", "program": "our DFT code", "energy_above_hull_meV_per_atom": 101, "magnetic_order": "none"}, "notes_on_the_results": {"notes": ["The basins leave out 17% of the cell, where the density is under 0.001 electrons per bohr³.", "The remaining notes are on the crystal's structure and ground state.", "The crystal lies 101 meV per atom above another structure of this formula, one from the Materials Project in space group P2_1/c."]}, "run_times": {"this_property": ["Our DFT code, r²SCAN single point with Bader charges (7 atoms, 256 k-points): 38 s on 4 vCPUs (Intel Xeon)."]}}